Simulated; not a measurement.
{"formula": "BiOSe", "space_group": "I4/mmm", "property": "orbital make-up of the electronic states", "method": {"name": "r²SCAN, with Löwdin's projections of the states", "program": "our DFT code", "known_error": "In our tests on 61 crystals, our DFT code and VASP agreed within 0.05 eV on a centre and 1 point on a share nine times in ten, but another choice of orbitals often changes a share by 10 to 60% of itself, and typically moves a centre by 0.1 eV, or by 0.3 for an early metal's d and 0.7 for a metal's p."}, "notes": ["Our DFT code projects the states on free atoms' orbitals, made orthogonal by Löwdin's method, and our own script averages over energy, so counts and shares are approximate.", "A shell's centre is the mean energy of the middle 80% of its filled states, over all its element's atoms, and its marks are the means around their 10% and 90% points. Its count includes its share of the bonds, so a formally empty shell has one too.", "What a shell has below the lowest energy that is counted, as in the 2s bands of N, O and F, is left out, so its count can be short.", "Energies are from the valence-band top, and states are counted down to −12 eV, or −17 for Bi 6s. A shell may have gaps between its marks, so its centre is a mean and needn't be a level. Weight in a distant band can pull a mark far out, and the centre too.", "The shares of the highest filled and the lowest empty state are means over any states that are degenerate with them. Those within 0.3 eV can differ, since a flatter band nearby can outweigh that state.", "The rest of the states lies in shells that aren't named, such as most elements' outer s, or in no orbital, as between the atoms.", "These states are calculated without spin–orbit coupling, which would split Bi 6p and Se 4p, and could mix or swap the make-up of the band edges.", "The remaining notes are on the crystal's structure and ground state.", "The ground state's two gaps alone don't show whether spin–orbit coupling has inverted the bands.", "Without spin–orbit coupling, the gap in r²SCAN of a compound of Pb, Bi or Po can be far wider than the real one, as it is in PbTe and Bi₂Te₃.", "With spin–orbit coupling a gap in r²SCAN is usually too narrow, unless the bands are inverted, so it needn't be nearer the real one than the gap without."], "structure": {"cell": {"a": 3.994, "c": 15.541}, "sites": [["Bi", "4e", 0, 0, 0.1694], ["O", "4d", 0, 0.5, 0.25], ["Se", "4e", 0, 0, 0.4246]], "relaxed_in": "r²SCAN", "starting_structure": "a calculated one from the Alexandria database"}, "values": {"filled_shells": {"Bi 6s": {"electrons_per_atom": 1.8, "centre_eV": -9.81, "lower_mark_eV": -11.6, "upper_mark_eV": -2.5}, "Bi 6p": {"electrons_per_atom": 1.5, "centre_eV": -4.45, "lower_mark_eV": -6.3, "upper_mark_eV": -1.9}, "O 2p": {"electrons_per_atom": 4.9, "centre_eV": -3.93, "lower_mark_eV": -7.0, "upper_mark_eV": -2.0}, "Se 4p": {"electrons_per_atom": 4.3, "centre_eV": -2.53, "lower_mark_eV": -5.4, "upper_mark_eV": -0.5}}, "shares_within_0.3_eV_of_the_valence_band_top_percent": {"Se 4p": 82, "O 2p": 8, "Bi 6s": 5, "Bi 6p": 3, "the rest": 2}, "shares_within_0.3_eV_of_the_conduction_band_bottom_percent": {"Bi 6p": 66, "Se 4p": 14, "O 2p": 2, "Bi 6s": 1, "the rest": 17}, "shares_of_the_highest_filled_state_percent": {"Se 4p": 97, "O 2p": 1, "the rest": 2}, "shares_of_the_lowest_empty_state_percent": {"Bi 6p": 76, "Se 4p": 5, "Bi 6s": 1, "the rest": 18}}, "ground_state": {"method": "r²SCAN", "program": "our DFT code", "energy_above_hull_meV_per_atom": 39, "magnetic_order": "none"}, "run_times": {"this_property": ["Our DFT code, r²SCAN single point with density of states (6 atoms, 8×8×8 k-mesh, 14×14×14 k-mesh for the density of states): 11 s on 16 vCPUs (Intel Xeon)."]}}